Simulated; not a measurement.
{"formula": "Li3Sc(BO3)2", "space_group": "P2_1/c", "property": "band gap under pressure", "method": {"name": "r²SCAN, from cells of slightly less and more volume with the shape and atoms relaxed, at 0 K", "program": "dft", "known_error": "In our tests of r²SCAN on nine mostly stiff crystals without moments, the gap's dE/d ln V was on average 1.0 eV from the measured one and its dE/dP 7 meV per GPa, though a soft crystal's error per GPa can be many times that."}, "notes": ["The remaining notes are on the crystal's structure and ground state.", "The gap in r²SCAN is typically 20 to 30% too narrow, by our tests."], "structure": {"cell": {"a": 4.764, "b": 5.928, "c": 9.383, "beta": 119.84}, "sites": [["Li", "2a", 0, 0, 0], ["Li", "4e", 0.3128, 0.2509, 0.2965], ["Sc", "2c", 0, 0, 0.5], ["B", "4e", 0.3908, 0.6931, 0.3757], ["O", "4e", 0.1224, 0.7357, 0.3898], ["O", "4e", 0.3072, 0.2477, 0.4966], ["O", "4e", 0.3709, 0.5832, 0.2412]], "relaxed_in": "r²SCAN", "starting_structure": "a measured one from the Crystallography Open Database"}, "values": {"gap_slope_with_pressure_meV_per_GPa": 33.7, "gap_slope_with_log_volume_eV": -3.3, "least_direct_gap_slope_with_log_volume_eV": -2.91, "hydrostatic_bulk_modulus_GPa": 98.1}, "ground_state": {"method": "r²SCAN", "program": "dft", "energy_above_hull_meV_per_atom": 0, "band_gap_eV": 5.28, "magnetic_order": "none"}, "notes_on_the_results": {"notes": ["With 2% less and more volume (steps of 0.02 in ln V), and the shape and atoms relaxed, the pressure changes by +2.04 and −1.88 GPa, which is a bulk modulus of 98.1 GPa. Each 1% of volume changes a by 0.28%, b by 0.45% and c by 0.27%, and the angles too.", "The r²SCAN gap changes by +65 meV when squeezed and by −67 meV when stretched, so dE/d ln V is −3.30 eV and dE/dP is 33.7 meV per GPa.", "The least direct gap changes by +58 meV when squeezed and by −59 meV when stretched, so its dE/d ln V is −2.91 eV and its dE/dP is 29.6 meV per GPa."]}, "run_times": {"this_property": ["r²SCAN relaxation in a fixed cell, 7 runs (24 atoms, 180 k-points): from 14 s (2 steps) to 28 s (5 steps) on 16 vCPUs (AMD EPYC), summing to 2.3 min.", "r²SCAN single point with band energies, 3 runs (24 atoms, 40 k-points): from 6 s to 9 s (both of those: bands at 45 k-points) on 16 vCPUs (AMD EPYC), summing to 23 s.", "Together these used 43 vCPU-minutes."]}}